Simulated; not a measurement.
{"material": "amorphous Si₀.₉Al₀.₁O₁.₉₅ on Si", "family": "amorphous insulators on silicon, germanium and other cubic channels", "design": {"channel": "Si", "host": "Si", "guest": "Al", "share": 0.1, "nitrogen": 0}, "what": "one cell of amorphous Si₀.₉Al₀.₁O₁.₉₅", "formula": "Al4O78Si36", "method": "Quenched from the melt with the learned potential PET-MAD, which also gave the vibrations, and relaxed with its cell in r²SCAN (our DFT code). The gap with vibrations is from one snapshot, so its difference from the gap at rest is noisy. A gap is at Γ. It passes over one filled level for every 20 anions, and up to as many empty ones that are spread over fewer than ten atoms. The optical permittivity is from r²SCAN in VASP.", "check_against_measurements": {"summary": "This method failed its check, against internal photoemission from one group on 12 channels and photoemission from seven groups on silicon. Between channels, a change in the insulator's conduction edge over the channel's valence edge was 0.68 eV off (root mean square), where 0.5 was allowed and predicting no change gives 0.70. A change of insulator was 0.69 eV off for electrons, against 0.64, and 0.87 for holes, against 0.92. Without silica, both were about twice as far off as predicting no change. Against internal photoemission, the conduction edges of insulators other than silica lay 0.5 eV too low on silicon, on average, and 0.5 eV too high on germanium. Barriers for holes were 0.7 eV too high on average, and Al₂O₃'s and HfO₂'s on silicon 0.9 to 2.3 eV too high. Nine of the alloy channels weren't compared, SiGe among them. The channel's gap, which the barrier for electrons subtracts, is unchecked, as are the density, the permittivity and the bonds.", "properties": {}}, "caveats": ["By our own rule, a cell is partly crystallised if its cations' strongest Bragg peak is over half a perfect crystal's. Glassy ones have 0.15 to 0.4 of it, and some lie between.", "The hybrid's gaps of these glasses can miss those of real films by about 2 eV either way. Silica's is 9.9 eV against a measured 8.9 (Afanas'ev and Stesmans, 2000)."], "quench_ps": 13.8, "partly_crystallised": false, "density_g_cm3": 2.26, "optical_permittivity_zz": 2.158, "gap_ev": {"r2scan": 5.411, "hse06": 6.537, "dielectric_dependent_pbe0": 9.549, "dielectric_dependent_pbe0_with_vibrations": 9.176}, "cations": {"Al": {"anions_around": 4.25, "median_bond_angstrom": 1.764}, "Si": {"anions_around": 4.028, "median_bond_angstrom": 1.618}}, "largest_force_left_ev_angstrom": 0.017, "structure_from_learned_potential": {"lattice_angstrom": [[11.996, 0.0, 0.0], [0.0, 11.996, 0.0], [0.0, 0.0, 11.996]], "sites_fractional": [["O", 0.8943, 0.8304, 0.9916], ["O", 0.3084, 0.0173, 0.0833], ["O", 0.4651, 0.2391, 0.8858], ["O", 0.2418, 0.6738, 0.4816], ["O", 0.9047, 0.0997, 0.3207], ["O", 0.4471, 0.407, 0.0243], ["O", 0.7464, 0.651, 0.0314], ["Si", 0.1387, 0.2584, 0.7454], ["O", 0.5644, 0.9141, 0.6361], ["O", 0.4535, 0.0109, 0.4771], ["O", 0.3358, 0.496, 0.6903], ["O", 0.4249, 0.8404, 0.7772], ["O", 0.5365, 0.4412, 0.6064], ["O", 0.3416, 0.7348, 0.0544], ["Si", 0.4777, 0.7347, 0.0529], ["O", 0.5171, 0.6584, 0.1571], ["Si", 0.439, 0.7113, 0.8138], ["Si", 0.2539, 0.7396, 0.9516], ["O", 0.0949, 0.1615, 0.4217], ["O", 0.1461, 0.6593, 0.9728], ["O", 0.232, 0.9464, 0.4465], ["Si", 0.2134, 0.4582, 0.6527], ["Si", 0.4284, 0.3552, 0.1474], ["Si", 0.8829, 0.5738, 0.7658], ["Si", 0.6194, 0.1645, 0.1485], ["O", 0.7225, 0.945, 0.9795], ["Si", 0.5904, 0.9641, 0.9906], ["O", 0.9873, 0.9804, 0.4961], ["O", 0.5618, 0.9826, 0.8591], ["Si", 0.8518, 0.9594, 0.0085], ["Si", 0.0038, 0.3516, 0.0661], ["Si", 0.0517, 0.5697, 0.9447], ["O", 0.8058, 0.5288, 0.4442], ["O", 0.9222, 0.0411, 0.9267], ["O", 0.8348, 0.6863, 0.8279], ["O", 0.2997, 0.3193, 0.1414], ["Al", 0.1753, 0.8657, 0.3321], ["O", 0.2255, 0.3751, 0.5507], ["O", 0.9414, 0.6175, 0.0162], ["O", 0.6445, 0.3739, 0.9627], ["Si", 0.9567, 0.279, 0.5829], ["O", 0.8995, 0.1795, 0.5165], ["Si", 0.786, 0.3395, 0.7699], ["O", 0.0072, 0.5643, 0.8192], ["O", 0.7291, 0.2245, 0.0918], ["Al", 0.197, 0.2584, 0.4683], ["O", 0.0237, 0.5952, 0.4588], ["O", 0.0482, 0.2036, 0.8276], ["O", 0.8909, 0.5733, 0.6338], ["Si", 0.497, 0.9483, 0.7479], ["Si", 0.1905, 0.2898, 0.2172], ["Si", 0.758, 0.3123, 0.9982], ["Al", 0.829, 0.5471, 0.0936], ["O", 0.7431, 0.7107, 0.3329], ["O", 0.9888, 0.2252, 0.0278], ["O", 0.4443, 0.4569, 0.2321], ["O", 0.7873, 0.9176, 0.3078], ["Si", 0.4664, 0.506, 0.7029], ["O", 0.4263, 0.7965, 0.4931], ["O", 0.135, 0.0625, 0.9628], ["Si", 0.9866, 0.8456, 0.4827], ["Si", 0.8085, 0.0366, 0.2528], ["O", 0.0579, 0.7739, 0.5772], ["O", 0.5671, 0.0757, 0.0616], ["O", 0.6255, 0.5355, 0.3092], ["O", 0.9655, 0.3947, 0.5148], ["Si", 0.3221, 0.0382, 0.4224], ["Si", 0.3854, 0.1679, 0.7962], ["O", 0.5123, 0.6926, 0.9269], ["O", 0.4358, 0.0646, 0.7026], ["O", 0.8307, 0.5356, 0.2319], ["O", 0.6676, 0.3064, 0.716], ["O", 0.6858, 0.0999, 0.248], ["Si", 0.5618, 0.3098, 0.631], ["O", 0.2591, 0.2023, 0.7578], ["Si", 0.5036, 0.5729, 0.2642], ["O", 0.1537, 0.3915, 0.7577], ["Si", 0.2379, 0.0485, 0.1944], ["O", 0.2233, 0.319, 0.3402], ["O", 0.4318, 0.6258, 0.3642], ["Si", 0.5139, 0.3624, 0.9187], ["O", 0.2276, 0.8708, 0.9305], ["O", 0.886, 0.3071, 0.6913], ["O", 0.081, 0.2362, 0.6231], ["O", 0.0727, 0.3556, 0.1801], ["O", 0.8078, 0.2668, 0.883], ["Si", 0.7547, 0.8261, 0.3984], ["O", 0.5292, 0.8613, 0.0536], ["O", 0.5692, 0.2218, 0.5302], ["Si", 0.2556, 0.0017, 0.9609], ["O", 0.344, 0.0615, 0.8797], ["Si", 0.119, 0.6581, 0.5358], ["O", 0.1523, 0.9515, 0.2202], ["O", 0.6325, 0.8633, 0.4435], ["O", 0.5039, 0.4492, 0.8191], ["O", 0.8604, 0.3987, 0.0544], ["O", 0.8609, 0.0116, 0.1307], ["O", 0.0653, 0.4434, 0.9885], ["O", 0.4931, 0.6383, 0.7144], ["Si", 0.9774, 0.101, 0.4356], ["Si", 0.0236, 0.1302, 0.9366], ["Si", 0.3469, 0.7207, 0.409], ["Si", 0.8438, 0.7106, 0.9607], ["O", 0.8531, 0.8124, 0.4902], ["Al", 0.449, 0.1452, 0.5683], ["O", 0.4434, 0.2557, 0.6828], ["O", 0.2939, 0.785, 0.306], ["O", 0.315, 0.1559, 0.4976], ["O", 0.8007, 0.4711, 0.8028], ["O", 0.3108, 0.6805, 0.8437], ["O", 0.5218, 0.2558, 0.1734], ["Si", 0.9226, 0.5232, 0.5108], ["Si", 0.7514, 0.5773, 0.3309], ["O", 0.1667, 0.1621, 0.1826], ["O", 0.1406, 0.5707, 0.6366], ["Si", 0.5204, 0.8894, 0.51], ["O", 0.3337, 0.0674, 0.292], ["O", 0.0465, 0.8116, 0.3683]]}, "structure_after_r2scan": {"lattice_angstrom": [[11.727, -0.039, -0.367], [-0.039, 11.812, -0.096], [-0.367, -0.096, 12.57]], "sites_fractional": [["O", 0.8982, 0.8265, 0.9821], ["O", 0.3188, 0.0335, 0.0866], ["O", 0.4697, 0.2418, 0.8811], ["O", 0.2547, 0.6514, 0.4738], ["O", 0.9111, 0.0935, 0.3124], ["O", 0.4406, 0.4032, 0.0176], ["O", 0.7421, 0.6553, 0.025], ["Si", 0.1221, 0.2525, 0.7481], ["O", 0.5543, 0.9048, 0.645], ["O", 0.4532, 0.0093, 0.4874], ["O", 0.3274, 0.4695, 0.7124], ["O", 0.4057, 0.8393, 0.7765], ["O", 0.5276, 0.442, 0.6258], ["O", 0.3463, 0.7381, 0.0572], ["Si", 0.4841, 0.7368, 0.0512], ["O", 0.5279, 0.6611, 0.1525], ["Si", 0.4228, 0.7121, 0.8204], ["Si", 0.2507, 0.7468, 0.9599], ["O", 0.0916, 0.1807, 0.4209], ["O", 0.1412, 0.67, 0.9852], ["O", 0.2322, 0.9483, 0.428], ["Si", 0.2026, 0.452, 0.6555], ["Si", 0.4316, 0.3541, 0.1361], ["Si", 0.8858, 0.5766, 0.7599], ["Si", 0.628, 0.166, 0.1342], ["O", 0.725, 0.9463, 0.9766], ["Si", 0.5913, 0.9654, 0.9834], ["O", 0.0018, 0.9869, 0.4863], ["O", 0.5589, 0.9744, 0.8562], ["Si", 0.8572, 0.9546, 0.0117], ["Si", 0.0117, 0.3614, 0.0676], ["Si", 0.0517, 0.5742, 0.946], ["O", 0.8101, 0.5272, 0.4368], ["O", 0.9232, 0.0439, 0.9408], ["O", 0.824, 0.6794, 0.8253], ["O", 0.3034, 0.3069, 0.1384], ["Al", 0.175, 0.862, 0.318], ["O", 0.2092, 0.3735, 0.5519], ["O", 0.9368, 0.6136, 0.0087], ["O", 0.6487, 0.3806, 0.9726], ["Si", 0.9376, 0.2649, 0.589], ["O", 0.889, 0.1791, 0.4978], ["Si", 0.7851, 0.328, 0.7724], ["O", 0.0126, 0.5755, 0.8216], ["O", 0.742, 0.2215, 0.0842], ["Al", 0.2063, 0.2684, 0.4556], ["O", 0.0264, 0.5831, 0.4667], ["O", 0.0373, 0.2091, 0.8354], ["O", 0.891, 0.5895, 0.6333], ["Si", 0.4865, 0.9418, 0.7485], ["Si", 0.2001, 0.291, 0.2179], ["Si", 0.7658, 0.3158, 0.0002], ["Al", 0.8297, 0.5592, 0.0976], ["O", 0.7195, 0.7107, 0.3503], ["O", 0.9943, 0.2332, 0.0305], ["O", 0.4397, 0.4619, 0.2143], ["O", 0.7771, 0.9144, 0.3091], ["Si", 0.458, 0.5033, 0.7187], ["O", 0.4334, 0.789, 0.4856], ["O", 0.1423, 0.0776, 0.9668], ["Si", 0.9997, 0.8503, 0.4685], ["Si", 0.8115, 0.0251, 0.2464], ["O", 0.0827, 0.7785, 0.5541], ["O", 0.5677, 0.083, 0.0443], ["O", 0.634, 0.5229, 0.2909], ["O", 0.9483, 0.3937, 0.5487], ["Si", 0.3272, 0.0402, 0.4165], ["Si", 0.38, 0.168, 0.7986], ["O", 0.5067, 0.6966, 0.9278], ["O", 0.4229, 0.0597, 0.7066], ["O", 0.8383, 0.5662, 0.2314], ["O", 0.652, 0.3037, 0.742], ["O", 0.6912, 0.0955, 0.2296], ["Si", 0.552, 0.3085, 0.648], ["O", 0.2485, 0.2036, 0.7665], ["Si", 0.5102, 0.5735, 0.2521], ["O", 0.1285, 0.3896, 0.745], ["Si", 0.2476, 0.0484, 0.1931], ["O", 0.241, 0.3252, 0.336], ["O", 0.4463, 0.6244, 0.3521], ["Si", 0.5159, 0.3663, 0.9215], ["O", 0.2296, 0.8801, 0.94], ["O", 0.8538, 0.2646, 0.6855], ["O", 0.0592, 0.214, 0.6351], ["O", 0.085, 0.3661, 0.1787], ["O", 0.8142, 0.2745, 0.8897], ["Si", 0.7527, 0.831, 0.404], ["O", 0.5358, 0.8656, 0.0514], ["O", 0.5644, 0.2198, 0.5518], ["Si", 0.2626, 0.0129, 0.967], ["O", 0.3472, 0.0648, 0.8843], ["Si", 0.1329, 0.6522, 0.5299], ["O", 0.1672, 0.9416, 0.2047], ["O", 0.6425, 0.8782, 0.4634], ["O", 0.5097, 0.4603, 0.8321], ["O", 0.8668, 0.4069, 0.0623], ["O", 0.8668, 0.988, 0.1358], ["O", 0.0711, 0.4468, 0.9877], ["O", 0.4704, 0.6394, 0.7229], ["Si", 0.9787, 0.1072, 0.4283], ["Si", 0.0237, 0.138, 0.9415], ["Si", 0.3529, 0.7076, 0.4024], ["Si", 0.838, 0.7067, 0.9524], ["O", 0.8655, 0.8152, 0.4827], ["Al", 0.442, 0.1406, 0.5795], ["O", 0.4307, 0.2522, 0.6876], ["O", 0.2873, 0.7692, 0.3064], ["O", 0.3166, 0.1586, 0.4903], ["O", 0.8158, 0.4616, 0.7835], ["O", 0.2955, 0.6822, 0.8548], ["O", 0.5342, 0.2612, 0.1621], ["Si", 0.9195, 0.524, 0.5207], ["Si", 0.755, 0.5814, 0.3282], ["O", 0.167, 0.1594, 0.1952], ["O", 0.153, 0.5785, 0.6372], ["Si", 0.5233, 0.8873, 0.5179], ["O", 0.3461, 0.0661, 0.2934], ["O", 0.0419, 0.8167, 0.3533]]}, "run_times": ["r²SCAN and HSE06 on the channel's crystal in our DFT code (8 atoms): 26 s on 16 vCPUs (Intel Xeon).", "melt, quench and vibrations of the glass with PET-MAD, 6 runs (118 atoms): 2,426 to 2,746 s each on 4 vCPUs (AMD EPYC).", "r²SCAN relaxation of the glass in our DFT code, 6 runs (118 atoms): 82 to 181 s each on 16 vCPUs (AMD EPYC, Intel Xeon).", "levels of the glass in our DFT code, once with HSE06 and twice with dielectric-dependent PBE0, 6 runs (118 atoms): 219 to 574 s each on 16 vCPUs (AMD EPYC, Intel Xeon).", "melt and quench of the insulator on the channel with PET-MAD, 10 runs (231 atoms): 1,100 to 1,548 s each on 16 vCPUs (AMD EPYC).", "r²SCAN relaxation of the stack in our DFT code, 10 runs (231 atoms): 100 to 411 s each on 16 vCPUs (AMD EPYC, Intel Xeon)."]}